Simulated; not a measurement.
{"formula": "WMoS4", "space_group": "P-3m1", "property": "point defect", "of": {"defect": "F on S's site", "site": ["S", "2d", "1/3", "2/3", 0.3128]}, "method": {"name": "r²SCAN+rVV10 supercell at one k-point, searched from several starting structures in PBEsol, corrected for its size, and set against HSE06's band edges", "program": "VASP 6.6.1, with our DFT code for the band edges and the permittivity, our DFT code for the search for higher spins, and pydefect 0.10.1 for the correction", "known_error": "Twenty donors' levels were 0.15 eV from measured ones on average, but the seven deeper than 0.1 eV were 0.4 off and the worst 1.4; formation energies were 0.5 eV off for Schottky and Frenkel pairs, nearly all in halides, and a like calculation of neutral oxygen vacancies was 0.8 eV off."}, "notes": ["F₂ is taken as no richer than at 1000 K and 1 bar, and all else is at 0 K."], "caution": "Some of these results are doubtful; see the notes after them.", "values": {"host_band_gap_eV": 1.35, "stable_charges": null, "transition_levels": [{"charges": "+1/0", "above_valence_band_eV": null, "below_conduction_band_eV": null}, {"charges": "0/-1", "above_valence_band_eV": 1.26, "below_conduction_band_eV": 0.09}], "formation_energy_with_fermi_level_at_valence_band_top_eV": {"+1": null, "0": 1.41, "-1": 2.67}, "formation_energy_with_fermi_level_in_mid_gap_eV": 1.41, "growth_for_these_energies": {"favours_the_defect": "most", "chemical_potentials_from_elements_at_0_K_eV": {"F": -3.4, "S": -1.38}, "in_equilibrium_with": ["elemental W", "solid WS₂ from the Materials Project", "solid MoF₃ from the Materials Project"]}, "unpaired_electrons": {"+1": 0, "0": 1, "-1": null}}, "structure": {"cell": {"a": 3.172, "c": 24.925}, "sites": [["W", "2d", "1/3", "2/3", 0.1253], ["Mo", "2d", "1/3", "2/3", 0.6247], ["S", "2d", "1/3", "2/3", 0.3128], ["S", "2d", "1/3", "2/3", 0.4377], ["S", "2d", "1/3", "2/3", 0.8121], ["S", "2d", "1/3", "2/3", 0.9374]], "relaxed_in": "r²SCAN+rVV10", "starting_structure": "a calculated one from the Alexandria database"}, "ground_state": {"method": "r²SCAN+rVV10", "program": "our DFT code", "energy_above_hull_meV_per_atom": 0, "magnetic_order": "none"}, "notes_on_the_results": {"notes": ["Charges from +1 to −1 were calculated, in a supercell of 108 atoms whose images lie 9.5 Å apart. There, at one mean-value k-point, away from Γ, VASP relaxed ten defect structures with PBEsol, and then, with r²SCAN+rVV10, the best at each charge that the defect held. A relaxation stops, often at its first step in the second functional, once it is predicted to gain under 4 meV more in the first or 8 meV in the second, and that gain is counted. One that runs out of steps may have up to 50 meV left. The size correction (after Kumagai and Oba) uses a static permittivity of 5.6 to 14.0 by axis. Of three sites it is on the one that is lowest at a charge of +1, by 0.01 and 0.16 eV in PBEsol. Its other charges were started only there, and on another site its levels may differ. Of the four sites that S has, only three were calculated.", "Aligned by the mean electrostatic potential, HSE06's valence-band top lies 0.25 eV below r²SCAN+rVV10's, and its conduction-band bottom 0.09 eV above r²SCAN+rVV10's, whose gap is 1.01 eV with the supercell's settings. These values leave out spin–orbit coupling, which narrows the ground state's gap by 0.02 eV. Unless it is said below, a deep level stays put while those edges move, so its depth changes by that edge's shift.", "At a charge of +1, it has 3 Mo at 2.22 Å, where S had 3 Mo at 2.40 Å, and lies 0.3 Å off the site. At a charge of 0, with one unpaired electron and 74% of the atoms' spin on one Mo, it has 2 Mo at 2.15 Å, where S had 3 Mo at 2.40 Å (of which 1 Mo is now 2.66 Å away), and lies 0.3 Å off the site. At a charge of −1, it has 2 Mo at 2.14 to 2.18 Å, where S had 3 Mo at 2.40 Å (of which 1 Mo is now 2.88 Å away), and lies 0.5 Å off the site.", "Where a closed shell's last filled and first empty orbitals lay close in energy and were at least partly localised, our DFT code relaxed it in r²SCAN+rVV10 both without spin and as a triplet. For the charge of +1, where they lay 0.19 eV apart, the triplet puts a hole into the valence band, and so isn't counted as a state of the defect; its total energy is 0.48 eV higher than the closed shell's. For the charge of −1, where they lay 0.16 eV apart, the triplet lies 0.10 eV higher than the closed shell once the spread carriers have moved with the band edges (0.01 eV higher before). So the spin at −1 is unsure in r²SCAN+rVV10. No state with opposed spins and no net moment was sought.", "The following capture's numbers are only for information, and aren't settled, since the energy of one of its two charges isn't. At a charge of +1 the defect can capture an electron from the conduction-band bottom, which frees 0.84 eV. The atoms then move, by 2.3 amu^½ Å in mass-weighted distance, and give 0.28 eV to phonons, so the emission peaks at 0.57 eV. By the forces that set off that motion, the phonons' mean energy is 28 meV, and so the Huang–Rhys factor is 10. That makes the band 0.21 eV wide at half its height in the cold, and 0.29 eV at 300 K. The two states' parabolas cross 0.29 eV up, which is the classical barrier to capture without light. Any error in HSE06's gap passes into these energies. Stiff modes rule the phonons' mean energy, so the Huang–Rhys factor is a lower bound. In our tests in GaN, this method's emission peaks were 0.15 to 0.9 eV too low.", "This method gives each carrier all of its band edge's move from r²SCAN to HSE06, or none of it, though a carrier may really take a part. Carriers that several atoms near the defect share are given none, which may leave the calculated state too low at a charge of +1. So the energy at a charge of +1 turns on that, and isn't settled. That leaves the list of stable charges and the level (+1/0) unsettled.", "These numbers aren't settled, and are only for information. The charges that came out stable are +1, 0 and −1. With the Fermi level at the valence-band top, the formation energy came out at 0.91 eV at a charge of +1. Counted from the valence-band top, the runs put the level (+1/0) at 0.50 eV.", "The level (0/−1) lies so near the conduction-band bottom that the charge −1 may not be stable. Only the nearest neighbours are listed, so longer bonds may be left out.", "The remaining notes are on the crystal's structure and ground state.", "The crystal's relaxation moved far from the starting structure.", "At its size, the gap in r²SCAN+rVV10 is typically 20 to 40% too narrow, by our tests, and can be under half the real one."]}, "run_times": {"this_property": ["Our DFT code, r²SCAN single point, 2 runs (12 atoms): 4 s (49 k-points) and 21 s (225 k-points) on 4 vCPUs.", "Our DFT code, r²SCAN single point with band energies (12 atoms, 144 k-points, bands at 122 k-points): 8 s on 16 vCPUs (AMD EPYC).", "Our DFT code, r²SCAN single point with band energies, 3 runs (12 atoms, 144 k-points): from 6 s (bands at 21 k-points) to 20 s (bands at 17 k-points) on 4 vCPUs, summing to 34 s.", "Our DFT code, HSE06 single point with band energies (12 atoms, 144 k-points, bands at 1 k-point): 1.9 min on 16 vCPUs (AMD EPYC).", "Our DFT code, HSE06 single point (12 atoms, 144 k-points): 61 s on 16 vCPUs (AMD EPYC).", "Our DFT code, r²SCAN DFPT Γ-point phonons, permittivity and Born charges with their ground state (12 atoms, 144 k-points, further k-points of its own for the field's response): 44 s on 16 vCPUs (AMD EPYC).", "pydefect, finite-size charge corrections, 12 runs: 2 to 5 s each on 4 vCPUs, summing to 30 s.", "Our DFT code, r²SCAN+rVV10 relaxation of a supercell's atoms, to compare its spins, 2 runs (108 atoms, 1 k-point, 2 steps): 2.6 to 3.1 min each on 4 vCPUs (Intel Xeon).", "Our DFT code, r²SCAN+rVV10 relaxation of a supercell's atoms, to compare its spins, 2 runs (108 atoms, 1 k-point, spin-polarised): 3.0 min (4 steps) and 7.0 min (3 steps) on 16 vCPUs (Intel Xeon).", "Its runs, timed or not, include those on the perfect crystal, and any on an element, but not those behind its hull of competing phases."]}}